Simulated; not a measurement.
{"formula": "C6H11Cd2Cl5N2O3", "space_group": "P-1", "property": "Bader charges", "method": {"name": "r²SCAN+rVV10, with Bader's analysis of the density", "program": "our DFT code", "known_error": "In our tests on over 100 crystals, our DFT code's and VASP's mean charges of an element differed by 0.01 e in the median, and by about 0.3 e at most, in perchlorates, where our DFT code's match a calculation with all the electrons."}, "notes": ["Sites are numbered by element in the order of the structure's list, and are given only where an element's atoms differ by 0.05 e or more.", "A Bader charge is not an oxidation state: in a salt it's usually smaller, and in an alloy it also counts how the atoms share the space.", "Our own script averages the atoms' charges, and gives any maximum of the density on a bond between two like atoms of a non-metal or metalloid to those atoms.", "The remaining notes are on the crystal's structure and ground state.", "The gap in r²SCAN+rVV10 is typically 20 to 30% too narrow, by our tests."], "values": {"mean_charges_e": {"N": -1.35, "H": 0.27, "Cd": 1.23, "C": 0.71, "O": -1.24, "Cl": -0.66}, "charges_of_unlike_sites_e": {"H1": 0.61, "H2": 0.14, "H3": 0.14, "H4": 0.23, "H5": 0.18, "H6": 0.07, "H7": 0.62, "H8": 0.1, "H9": 0.17, "H10": 0.66, "H11": 0.11, "C1": 0.33, "C2": 1.08, "C3": 0.4, "C4": 0.39, "C5": 0.31, "C6": 1.73, "Cl1": -0.66, "Cl2": -0.65, "Cl3": -0.7, "Cl4": -0.65, "Cl5": -0.65}, "mean_basin_volumes_Å3": {"N": 11.3, "H": 4.6, "Cd": 15.7, "C": 9.0, "O": 17.3, "Cl": 30.9}}, "structure": {"cell": {"a": 7.478, "b": 10.089, "c": 10.269, "alpha": 73.44, "beta": 81.41, "gamma": 84.9}, "sites": [["N", "2i", 0.1843, 0.1914, 0.4764], ["N", "2i", 0.2366, -0.0084, 0.4371], ["H", "2i", -0.0118, 0.1005, 0.0844], ["H", "2i", 0.0348, 0.3546, 0.5345], ["H", "2i", 0.106, 0.3867, 0.3563], ["H", "2i", 0.1603, 0.1666, 0.2775], ["H", "2i", 0.2354, 0.132, 0.6866], ["H", "2i", 0.2154, 0.7886, 0.4323], ["H", "2i", 0.1855, 0.0562, 0.0314], ["H", "2i", 0.1936, 0.9179, 0.2751], ["H", "2i", 0.3033, 0.8748, 0.6364], ["H", "2i", 0.3781, 0.5703, 0.5118], ["H", "2i", 0.4096, 0.8711, 0.3314], ["Cd", "2i", 0.1517, 0.3511, 0.955], ["Cd", "2i", 0.3489, 0.6714, 0.0328], ["C", "2i", 0.1459, 0.3384, 0.458], ["C", "2i", 0.1893, 0.1237, 0.3814], ["C", "2i", 0.2305, 0.0999, 0.5958], ["C", "2i", 0.264, 0.974, 0.571], ["C", "2i", 0.2657, 0.8853, 0.3641], ["C", "2i", 0.3103, 0.4073, 0.4731], ["O", "2i", 0.1158, 0.1188, 0.0804], ["O", "2i", 0.2672, 0.5263, 0.4983], ["O", "2i", 0.4634, 0.3537, 0.4635], ["Cl", "2i", 0.0626, 0.6763, 0.2081], ["Cl", "2i", 0.1333, 0.6245, 0.8583], ["Cl", "2i", 0.3106, 0.9265, 0.9096], ["Cl", "2i", 0.3618, 0.3866, 0.1282], ["Cl", "2i", 0.4359, 0.316, 0.7975]], "relaxed_in": "r²SCAN+rVV10", "starting_structure": "a measured one from the Crystallography Open Database"}, "ground_state": {"method": "r²SCAN+rVV10", "program": "our DFT code", "energy_above_hull_meV_per_atom": 146, "magnetic_order": "none"}, "notes_on_the_results": {"notes": ["The remaining notes are on the crystal's structure and ground state.", "Its volume ends 5% smaller than in the measured structure from which it began. The calculation leaves out thermal and zero-point expansion."]}, "run_times": {"this_property": ["Our DFT code, r²SCAN+rVV10 single point with Bader charges (58 atoms, 60 k-points): 32 s on 16 vCPUs (AMD EPYC)."]}}